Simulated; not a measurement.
{"material": "amorphous Si₅₃Ca₄₇ oxide", "family": "silicate glasses and oxynitrides", "design": {"base": "Si", "second": "Ca", "second_percent": 47, "third": null, "third_percent": 0, "fourth": null, "fourth_percent": 0, "nitrogen": 0}, "nominal_atomic_percent": {"Ca": 18.58, "O": 60.47, "Si": 20.95}, "method": "One cell of this glass, which learned potentials quenched from the melt and DFT then relaxed. One cell's values scatter about the glass's. Springs kept the hot anions from pairing. So fast a quench leaves more disorder than a real glass has, and the composition may really crystallise or unmix. VASP then calculated the cells in r²SCAN+rVV10 at one k-point, without spin. A cell counts as relaxed if no force is over 0.15 eV/Å. A learned potential proposes how the ions follow a strain or a field, and directions in which it slides are pinned. That can leave one cell's modulus a fifth too high. The moduli are Voigt's averages, an upper bound. Neighbours are counted within 1.32 times the cation's usual distance to its three nearest anions, and their means are over the cations. The mean bond length averages each kind of bond's median. The formation energy is from the elements' crystals and molecules, whose runs had their own cutoff and k-meshes, with no correction. The electrons' responses are plain r²SCAN's. The spectrum is of independent electrons on a finer mesh, with the empty bands raised by HSE06's shift. Tauc's line is fitted where α is 30,000 to 200,000 per cm, and no gap is given where it ends well below the cells' lowest transitions. The index is at 633 nm, from ε∞ in a finite field, with that spectrum's dispersion.", "check_against_measurements": {"summary": "Against measurements on dense films and bulk glasses of oxides and oxynitrides, this method's mean error, and its root-mean-square error in a change, were: density 1% low and 5% (45 cases); Young's modulus 18% low and 21% (29 cases); index 1% high and 3% (34 cases); dielectric constant κ 3% low and 37% (76 cases); Tauc gap 13% low and 23% (31 cases, and 1 with no value). Over amorphous materials of all sorts, they were 1% high and 2% for 50 bond lengths, and 1% high and 13% for 53 coordination numbers. No formation energy or thermal conductivity was compared.", "properties": {"density": {"bar": "met", "least_change_taken_as_resolved": "12%"}, "Young's modulus": {"bar": "missed, with an error in a change of 21% (23% among films), against a bar of 11% and 64% for predicting no change", "least_change_taken_as_resolved": "26%"}, "refractive index": {"bar": "missed, with an error in a change of 4.1% among films, against a bar of 3.5% and 19% for predicting no change", "least_change_taken_as_resolved": "7%"}, "dielectric constant κ": {"bar": "missed, with an error in a change of 37% (45% among films), against a bar of 15% and 90% for predicting no change", "least_change_taken_as_resolved": "57%"}, "Tauc gap": {"bar": "missed, with an error in a change of 23%, against a bar of 9% and 39% for predicting no change", "least_change_taken_as_resolved": "26%"}, "mean bond length": {"bar": "missed, with an error in a change of 2.7% among films, against a bar of 2% and 22% for predicting no change", "least_change_taken_as_resolved": "4%"}, "mean coordination number": {"bar": "missed, with an error in a change of 13% (15% among films), against a bar of 10% and 69% for predicting no change", "least_change_taken_as_resolved": "17%"}}}, "atoms_in_the_cell": {"Ca": 19, "O": 61, "Si": 21}, "density_g_per_cm3": 2.747, "youngs_modulus_gpa": 55.951, "mean_coordination": 4.875, "mean_bond_length_angstrom": 2.056, "formation_energy_ev_per_atom": -3.175, "static_dielectric_constant": 8.404, "refractive_index": 1.624, "tauc_gap_ev": 6.253, "bulk_modulus_gpa": 52.807, "shear_modulus_gpa": 21.139, "electronic_dielectric_constant": 2.596, "hse06_gap_between_levels_at_gamma_ev": 5.334, "failures": [], "structure_from_the_learned_potential": {"cubic_cell_side_angstrom": 11.236, "positions_angstrom": {"Ca": [[7.315, 1.433, 10.743], [2.579, 4.387, 4.704], [5.926, 9.323, 6.077], [5.769, 5.833, 6.379], [5.785, 2.696, 2.622], [0.27, 2.736, 6.353], [2.83, 4.912, 1.16], [0.295, 10.9, 4.995], [10.948, 5.948, 2.176], [9.329, 8.301, 5.825], [1.594, 5.174, 8.644], [8.907, 5.018, 7.821], [0.65, 2.884, 10.897], [2.564, 7.855, 3.958], [5.235, 6.327, 9.663], [6.934, 1.534, 7.027], [1.376, 7.564, 10.68], [5.228, 10.152, 1.937], [3.541, 0.725, 10.583]], "O": [[2.648, 8.851, 7.291], [10.278, 4.424, 4.866], [0.534, 10.492, 2.37], [8.173, 3.723, 3.41], [8.769, 6.209, 3.683], [1.443, 1.627, 1.872], [1.694, 0.529, 7.134], [1.385, 0.928, 9.822], [9.588, 2.017, 10.325], [1.075, 7.903, 1.97], [1.091, 4.834, 6.404], [7.31, 6.421, 8.556], [6.538, 8.667, 9.666], [7.788, 4.876, 5.818], [0.343, 8.943, 6.161], [7.696, 10.464, 2.85], [8.403, 9.346, 0.485], [10.633, 0.991, 8.003], [7.758, 1.963, 1.604], [10.147, 6.375, 6.517], [8.856, 1.354, 3.923], [1.207, 4.06, 2.752], [0.353, 1.879, 4.288], [4.176, 4.244, 3.022], [10.912, 9.149, 0.141], [6.989, 0.036, 5.331], [0.847, 7.313, 8.445], [4.863, 0.765, 3.302], [2.563, 2.561, 5.86], [4.968, 7.699, 7.507], [10.309, 2.753, 2.104], [4.073, 6.161, 4.805], [11.037, 3.496, 8.649], [4.066, 0.333, 5.913], [7.007, 7.666, 4.985], [4.895, 4.905, 0.113], [3.024, 10.762, 1.261], [9.134, 8.172, 9.47], [0.63, 9.889, 8.63], [9.428, 10.299, 4.882], [3.809, 1.916, 8.072], [6.215, 5.81, 3.231], [8.673, 2.709, 7.844], [2.397, 11.216, 3.849], [1.173, 5.342, 11.006], [0.729, 6.437, 4.362], [9.855, 8.835, 2.6], [3.432, 7.725, 9.68], [7.787, 8.809, 7.32], [3.082, 3.076, 10.76], [5.599, 10.729, 11.054], [5.599, 3.393, 6.769], [3.771, 6.779, 2.311], [9.709, 6.894, 0.531], [5.286, 2.195, 0.513], [5.537, 3.186, 9.431], [6.778, 0.112, 8.825], [4.486, 10.013, 8.746], [4.377, 9.56, 4.183], [3.879, 4.796, 8.203], [7.284, 8.006, 2.362]], "Si": [[7.286, 6.956, 3.599], [4.584, 5.796, 3.29], [3.849, 8.514, 8.333], [7.694, 8.006, 8.678], [5.929, 10.203, 9.568], [8.35, 9.193, 2.087], [8.212, 11.147, 4.315], [4.646, 3.389, 8.043], [9.904, 2.291, 8.795], [1.033, 8.654, 7.587], [8.816, 2.394, 2.679], [0.02, 9.075, 1.757], [9.493, 8.274, 11.032], [8.702, 4.768, 4.544], [11.232, 5.685, 5.577], [1.941, 0.111, 2.25], [0.531, 2.605, 2.888], [0.784, 0.251, 8.527], [4.005, 11.131, 4.323], [3.072, 1.353, 6.727], [4.682, 3.394, 10.864]]}}, "structure_relaxed_by_dft": {"cubic_cell_side_angstrom": 11.205, "positions_angstrom": {"Ca": [[7.308, 1.376, 10.731], [2.59, 4.371, 4.716], [5.898, 9.305, 6.063], [5.749, 5.817, 6.365], [5.757, 2.672, 2.594], [0.266, 2.718, 6.342], [2.831, 4.876, 1.161], [0.293, 10.849, 4.996], [10.953, 5.914, 2.08], [9.283, 8.275, 5.77], [1.598, 5.128, 8.647], [8.897, 4.998, 7.795], [0.619, 2.844, 10.892], [2.557, 7.832, 3.945], [5.264, 6.328, 9.675], [6.914, 1.531, 7.018], [1.362, 7.556, 10.661], [5.195, 10.061, 1.921], [3.535, 0.729, 10.57]], "O": [[2.626, 8.776, 7.263], [10.257, 4.415, 4.844], [0.521, 10.481, 2.395], [8.156, 3.746, 3.37], [8.754, 6.225, 3.659], [1.466, 1.632, 1.869], [1.708, 0.488, 7.142], [1.381, 0.904, 9.822], [9.549, 1.971, 10.303], [1.064, 7.895, 1.956], [1.084, 4.808, 6.404], [7.323, 6.409, 8.542], [6.523, 8.64, 9.638], [7.765, 4.875, 5.793], [0.313, 8.903, 6.159], [7.648, 10.459, 2.853], [8.385, 9.413, 0.465], [10.605, 0.945, 7.987], [7.736, 1.959, 1.588], [10.113, 6.363, 6.49], [8.81, 1.382, 3.925], [1.223, 4.05, 2.771], [0.352, 1.857, 4.286], [4.165, 4.225, 3.02], [10.893, 9.189, 0.14], [6.937, 0.052, 5.321], [0.828, 7.247, 8.441], [4.851, 0.747, 3.274], [2.552, 2.538, 5.864], [4.972, 7.667, 7.498], [10.293, 2.738, 2.093], [4.076, 6.15, 4.791], [11.03, 3.449, 8.655], [4.071, 0.314, 5.906], [6.978, 7.686, 4.932], [4.91, 4.885, 0.129], [3.004, 10.705, 1.259], [9.125, 8.228, 9.416], [0.64, 9.818, 8.644], [9.39, 10.296, 4.884], [3.814, 1.898, 8.068], [6.207, 5.804, 3.187], [8.67, 2.695, 7.803], [2.397, 11.188, 3.854], [1.106, 5.333, 11.066], [0.753, 6.421, 4.347], [9.808, 8.838, 2.596], [3.426, 7.69, 9.672], [7.758, 8.798, 7.275], [3.072, 3.099, 10.688], [5.566, 10.687, 11.027], [5.572, 3.376, 6.716], [3.751, 6.76, 2.292], [9.668, 6.954, 0.52], [5.25, 2.161, 0.485], [5.551, 3.196, 9.385], [6.752, 0.104, 8.796], [4.453, 9.975, 8.718], [4.365, 9.513, 4.172], [3.871, 4.792, 8.179], [7.247, 8.007, 2.3]], "Si": [[7.266, 6.963, 3.55], [4.577, 5.781, 3.271], [3.832, 8.467, 8.31], [7.687, 8.001, 8.638], [5.896, 10.168, 9.54], [8.313, 9.209, 2.064], [8.169, 11.14, 4.313], [4.635, 3.382, 8.007], [9.881, 2.252, 8.774], [1.01, 8.59, 7.578], [8.788, 2.403, 2.665], [0.008, 9.071, 1.762], [9.474, 8.336, 10.977], [8.684, 4.779, 4.516], [0.006, 5.672, 5.559], [1.938, 0.11, 2.258], [0.54, 2.599, 2.894], [0.787, 0.212, 8.525], [4.005, 11.088, 4.314], [3.071, 1.325, 6.726], [4.681, 3.386, 10.813]]}}, "run_times": ["melt and quench on the learned potential PET-MAD-S 1.6 (with VASP's single points, to correct its pressure), 6 runs (99 to 101 atoms): 5,207 to 7,262 s each on 4 vCPUs (AMD EPYC).", "r²SCAN+rVV10 relaxation in VASP, 6 runs (99 to 101 atoms): 262 to 1,093 s each on 16 vCPUs (AMD EPYC).", "r²SCAN response to a field in VASP, 4 runs (99 to 101 atoms): 1,395 to 2,798 s each on 16 vCPUs (AMD EPYC).", "r²SCAN+rVV10 force constants in VASP, 4 runs (99 to 101 atoms): 494 to 782 s each on 16 vCPUs (AMD EPYC, Intel Xeon).", "r²SCAN+rVV10 elastic constants in VASP, 5 runs (99 to 101 atoms): 779 to 1,155 s each on 16 vCPUs (AMD EPYC).", "HSE06 levels in VASP, 4 runs (99 to 101 atoms): 169 to 306 s each on 16 vCPUs (AMD EPYC).", "r²SCAN optical spectrum in VASP, 4 runs (99 to 101 atoms): 481 to 893 s each on 16 vCPUs (AMD EPYC, Intel Xeon).", "r²SCAN+rVV10 elastic constants in VASP, with no result: 1,028 s on 16 vCPUs (AMD EPYC)."]}